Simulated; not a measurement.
{"formula": "MnPt9Sn2", "space_group": "P4/mmm", "property": "magnetocrystalline anisotropy and orbital moments", "method": {"name": "r²SCAN with spin–orbit coupling, in the projected form, by second variation, summed by tetrahedra", "program": "dft", "known_error": "On 20 ferromagnetic metals in our tests, given their measured structures and orders, it had the measured easy direction for 16 and the anisotropy constant within a factor of two for 10, but another order can reverse its sign. r²SCAN has no unique form for spins that can tilt. On 60 random magnets with small cells, in the DFT code but with smearing, older PAW data and coarser k-meshes, the spin–orbit part in its multicollinear form, which we trust less, differed from the projected form's by a median of 21%, and had the other sign for 6. In the projected form, second variation came within 10% of self-consistent runs for 56 of the 58 of those that had both."}, "notes": ["The anisotropy field is 2K/M, the magnetic hardness is √(K/μ₀M²), and the bound on the energy product is for a coercivity as large as that field.", "With so heavy an element, second variation can be a third off a self-consistent result.", "The anisotropy is for 0 K, and includes the dipolar energy. We haven't tested the orbital moments against measurements.", "An element's sites are numbered as they come in the structure.", "The remaining notes are on the crystal's structure and ground state.", "r²SCAN can give a metal moments that are too large, or that the real one lacks, and can choose the wrong order."], "structure": {"cell": {"a": 3.984, "c": 11.998}, "sites": [["Mn", "1a", 0, 0, 0], ["Pt", "1c", 0.5, 0.5, 0], ["Pt", "2e", 0, 0.5, 0.5], ["Pt", "2h", 0.5, 0.5, 0.3317], ["Pt", "4i", 0, 0.5, 0.1598], ["Sn", "2g", 0, 0, 0.3273]], "relaxed_in": "r²SCAN", "starting_structure": "a calculated one from the Alexandria database"}, "values": {"anisotropy_constant_MJ_per_m3": 1.25, "anisotropy_energy_meV_per_magnetic_atom": 1.5, "easy_axis": "c", "direction_is_clear_of_the_k_point_error": true, "anisotropy_field_T": 10, "magnetic_hardness_parameter": 4.01, "bound_on_the_energy_product_kJ_per_m3": 20, "spin_magnetisation_T": 0.31, "orbital_moments_μB": {"spins along c": {"Mn": 0.026, "Pt1": 0.011, "Pt2": 0.005, "Pt3": 0.002, "Pt4": 0.021}, "spins along a": {"Mn": 0.028, "Pt1": 0.011, "Pt2": 0.002, "Pt3": 0.009, "Pt4": 0.015}}}, "ground_state": {"method": "r²SCAN", "program": "dft", "energy_above_hull_meV_per_atom": 8, "magnetic_order": "ferromagnetic"}, "notes_on_the_results": {"notes": ["Spin–orbit coupling is added to the collinear state by second variation. In r²SCAN the spin moments within atomic spheres are Mn 4.17, Pt1 0.20, Pt2 0.04, Pt3 0.06, Pt4 0.15 μB.", "The easy axis is c. Spins at right angles to it, along a, cost 1.49 meV per magnetic atom more, so K = 1.25 MJ/m³, to within about 0.11 from the k-points and how they are summed.", "In meV per magnetic atom, the energy along a less that along c is made of +1.36 from spin–orbit coupling in second variation with smearing, +0.21 from removing the smearing and −0.08 from the dipolar fields between the atoms (without a sample's shape). Half the change in each element's spin–orbit energy is Mn +0.07, Pt +0.16, Sn −0.05. That splits what two elements cause together equally between them, and would add up to the first part if second order were exact. Here the shares add up to +0.18, which is far from it, so they are at best a rough guide to which element causes the anisotropy.", "Orbital moments are means over a site's atoms, projected on orthogonalised (Löwdin) atomic orbitals, in second variation, and positive where parallel to the atom's spin.", "The dipolar part is summed over the spin density of the run without spin–orbit coupling. It leaves out each atom's field on itself, taking an atom to be all the points that lie nearest to it.", "In its projected form, r²SCAN sees the spin density only along the direction that is being tested, so a tilt of the spins away from that direction has no exchange field.", "By the DFT code's own check, second variation's spin–orbit part may be off even in sign, through terms of higher order in the coupling or too coarse a k-mesh.", "The finest k-mesh has 5,400 points. The directions' energies are summed on it by tetrahedra, which have no smearing but converge more slowly with the k-mesh. The density, the spin and orbital moments and the elements' shares have a Gaussian smearing of 0.1 eV. The PAW data and the cutoff, of 627 eV, are the defaults of the DFT code."]}, "run_times": {"this_property": ["r²SCAN single point (12 atoms, 200 k-points, spin-polarised): 57 s on 4 vCPUs (Intel Xeon).", "NumPy and SciPy, dipolar sum over the spin density: 13 s on 4 vCPUs (Intel Xeon).", "r²SCAN single point with force-theorem magnetic anisotropy, continued from the converged state, 2 runs (12 atoms, 200 k-points, spin-polarised): 8.2 min (1,600-point k-mesh for the non-self-consistent bands) and 17 min (5,400-point k-mesh for the non-self-consistent bands) on 4 vCPUs (Intel Xeon).", "Together these used 1.8 vCPU-hours."]}}